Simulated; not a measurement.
{"formula": "Ti3Cu4In", "space_group": "P4/mmm", "property": "optical response and colour of a metal", "method": {"name": "r²SCAN", "program": "dft", "known_error": "In our tests on 21 metals, its reflectance near 633 nm missed the measured one by 4 percentage points in the median, but by 19 to 28 in copper, TiN and AuAl₂, and in an earlier test by 38 in VN."}, "notes": ["The spectrum is that of independent particles, without local fields or spin–orbit coupling. The free electrons' damping isn't calculated, but taken as 0.1 eV. The transitions between bands are smeared by 0.1 eV, and their lifetimes, which would smooth peaks and dips, are left out.", "A reflectance is a flat surface's at normal incidence, and the colour is that of its mirror reflection in daylight. They and ε are means over polarisations. The film is free-standing and has that mean ε, and the sunlight is AM1.5G. The sphere is far smaller than the wavelength, and a value for a range is a mean over photon energy. The dip is the lowest clear local minimum from 390 to 750 nm, and its place is only rough.", "r²SCAN puts the filled d bands of Cu too high, so any transitions from them begin too low, in a true metal by some tenths of an eV. These are the figures of the magnetic order that is given, and can change much with that order. The plasma energy and colour can be far off if the moments are false.", "The lowest plasmon is taken as the first energy at which ε₁ rises through zero with an ε₂ under 2, or under 5 if that zero is sharp. The strongest peak of energy loss can lie far higher. Over 8 eV ε₁ often grazes zero, so the plasmon can be many eV wide, and another zero could have counted. Its energy hasn't been tested against measurement.", "The remaining notes are on the crystal's structure and ground state.", "r²SCAN can give a metal moments that are too large, or that the real one lacks, and can choose the wrong order."], "caution": "The crystal's structure or ground state is in some doubt; see the notes after the results.", "values": {"unscreened_plasma_energy_of_free_electrons_eV": 3.53, "least_unscreened_plasma_energy_over_polarisations_eV": 2.82, "polarisation_of_plasmon_and_onset": "across c", "lowest_plasmon_eV": 13.95, "interband_onset_eV": null, "reflectance_percent": {"450 nm": 40, "550 nm": 47, "633 nm": 51, "650 nm": 52}, "permittivity_at_633_nm": {"ε1": -0.99, "ε2": 16}, "dip_in_reflectance": {"wavelength_nm": 400, "reflectance_percent": 36}, "interband_ε2": {"0.5 eV": 46, "0.75 eV": 39, "1 eV": 33, "1.25 eV": 25, "1.5 eV": 20, "2 eV": 15, "3 eV": 9.6, "5 eV": 9.9}, "plasmonic_quality_−ε1/ε2_at_633_nm": 0.06, "colour_CIELAB": {"L*": 74, "a*": 2, "b*": 7, "C*": 8}, "sunlight_absorbed_by_an_opaque_piece_percent": 46, "daylight_through_a_10_nm_film_percent": 33, "width_of_hyperbolic_range_eV": 0.0, "absorption_of_a_small_sphere_in_water_um2_per_um3": {"400 to 700 nm": 18, "700 to 1350 nm": 6.2}, "mean_interband_ε2_from_800_to_2500_nm": 32}, "structure": {"cell": {"a": 4.236, "c": 6.552}, "sites": [["Ti", "1a", 0, 0, 0], ["Ti", "1b", 0, 0, 0.5], ["Ti", "1c", 0.5, 0.5, 0], ["Cu", "4i", 0, 0.5, 0.2506], ["In", "1d", 0.5, 0.5, 0.5]], "relaxed_in": "r²SCAN", "starting_structure": "a calculated one from the Alexandria database"}, "ground_state": {"method": "r²SCAN", "program": "dft", "energy_above_hull_meV_per_atom": 92, "magnetic_order": "ferromagnetic", "kind_of_order_is_decided_in_this_method": false}, "notes_on_the_results": {"notes": ["The free electrons' plasma energy is 3.53 eV (3.8 across c and 2.8 along c). The plasmon is given for light polarised across c, where the crystal conducts best. That polarisation's ε₁ first rises through zero at 1.45 eV, but with an ε₂ of 20 that is too damped to count as a plasmon. The lowest zero that is sharp, or has little loss, is the plasmon at 13.95 eV.", "Up to 8 eV, the mean ε₂ of the transitions between bands has local peaks of 14 at 4.3 eV and 10 at 6.5 eV. For light polarised across c, the ε₂ of the transitions between bands is already over 1 at 0.3 eV, the lowest energy that is looked at, so no onset is given. A clear window, in which it stays under 1 just above the plasmon, is looked for only where the plasmon lies under 5 eV.", "At 633 nm, by axis, ε is 0.94 + 15i across c and −4.9 + 17i along c. Depending on the polarisation, it reflects 48% across c and 57% along c, a contrast of 9 points.", "The absorption of a small sphere of it in water has no strong, clear peak between 0.5 and 5 eV, but rises to 53 μm² per μm³ by 5 eV. The sphere's plasmon needs ε₁ near −3.5 and a small ε₂.", "From 1.45 eV to 2.47 eV, ε₁ is negative for one polarisation and positive for another, and that is the widest of several such stretches. But to count as hyperbolic it has to be larger in size than ε₂ in both, and no such range is 0.05 eV wide. Within that stretch it comes nearest at 2.34 eV, where ε is 2.1 + 13i across c and −1.6 + 9.9i along c.", "The remaining notes are on the crystal's structure and ground state.", "The magnetic order is undecided, since the lowest states are too close to rank with confidence."]}, "run_times": {"this_property": ["r²SCAN single point with independent-particle optics (8 atoms, 784 k-points, 196-point k-mesh for the optics, 117 bands, k·p interpolation between the k-points, spin-polarised): 97 s on 4 vCPUs (AMD EPYC)."]}}